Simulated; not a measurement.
{"title": "H₂O breaking the Ge–Ge back bond of (*Ge)₂(*SiH)Ge(OH), on Si₀.₅Ge₀.₅(100)-(2×1), with one H on each dimer atom", "sort": "cleavage of a back bond", "process": "chemical etching, by neutral molecules or atoms in a vacuum, with no ions, light or solvent", "equation": "(*Ge)₂(*SiH)Ge(OH) + H₂O(g) → (*Ge)(*SiH)Ge(OH)₂ + *GeH", "notation": "A star marks an atom that is bound to the rest of the solid, a dot a dangling bond, and (g) one molecule or atom in the gas.", "surface": "Si₀.₅Ge₀.₅(100)-(2×1), with one H on each dimer atom. On the reacting Ge atom, OH took the place of H.", "molecules": ["H₂O, water"], "series": [{"series": "A molecule breaks one of a surface atom's bonds (the etchant: H₂O; the surface: Si₀.₅Ge₀.₅(100)-(2×1), with one H on each dimer atom; the site: 1; the bond: to *Ge (a back bond); the atom's end groups: (OH); the atom's bonds to the solid: 3)", "what_changes": "the proton's relay", "here": "none"}, {"series": "A molecule breaks one of a surface atom's bonds (the etchant: H₂O; the proton's relay: none; the surface: Si₀.₅Ge₀.₅(100)-(2×1), with one H on each dimer atom; the site: 1; the atom's end groups: (OH); the atom's bonds to the solid: 3; the kind of bond: one to the solid)", "what_changes": "the bond", "here": "to *Ge (a back bond)"}, {"series": "A molecule breaks one of a surface atom's bonds (the etchant: H₂O; the proton's relay: none; the surface: Si₀.₅Ge₀.₅(100)-(2×1), with one H on each dimer atom; the site: 1; the bond: to *Ge (a back bond); the atom's bonds to the solid: 3)", "what_changes": "the atom's end groups", "here": "(OH)"}, {"series": "A molecule breaks one of a surface atom's bonds (the etchant: H₂O; the proton's relay: none; the atom's end groups: (OH); the atom's bonds to the solid: 3; the kind of bond: one to the solid)", "what_changes": "the surface and its site, and where an atom has unlike bonds the one that breaks", "here": "Si₀.₅Ge₀.₅(100)-(2×1), with one H on each dimer atom; site 1; (*Ge)₂(*SiH)Ge(OH); bond to *Ge (a back bond)"}, {"series": "A molecule breaks one of a surface atom's bonds (the etchant: H₂O; the proton's relay: none; the surface: Si₀.₅Ge₀.₅(100)-(2×1), with one H on each dimer atom; the site: 1; the atom's end groups at first: (OH); the kind of bond: one to the solid; the earlier steps' gas: H₂O)", "what_changes": "the number of earlier steps on that atom, and where an atom has unlike bonds the one that breaks", "here": "0, (*Ge)₂(*SiH)Ge(OH), bond to *Ge (a back bond)"}], "method": {"slab": "The slab was cut from the bulk crystal, with 7 atomic layers and an H-capped back. The lowest 2 layers and their H are held. For this record DFT relaxed all but the 32 held atoms of the slab's 81 (Ge₂₈Si₂₈H₂₄O), in a periodic cell of 11.07 by 11.07 Å at 90° (1.22 nm²) that is 25 Å high. The cell's sides and the held atoms' places were set beforehand, with our DFT code, another plane-wave PAW code.", "dft": "Plane-wave PAW DFT in VASP 6.6.1, with a cutoff of 500 eV, a 2×2 mesh of k-points shifted from Γ by 0.5 and 0.5 of a step, Gaussian smearing of 0.01 eV and a dipole correction. Each gas is one molecule in a box, at the same cutoff. The PAW datasets are VASP's Ge_GW, Ge_d, H_GW, O_GW_new and Si, whose projectors are applied in real space on slabs. Of an element's two, the one with the d shell as valence is for its atoms in the bonds that the search named, those that leave, those bound to N, O or F before the step, and a gas's. Structures were converged on r²SCAN+rVV10's own forces, to 0.03 eV/Å unless a doubt says otherwise, by our optimiser, in which a learned potential only chooses the next point. Each energy is then a single point from a fresh start, with its total moment held at a whole number. Where a closed shell on a slab had orbitals that polarise easily, or a narrow gap, a start with opposed moments was tried too, and a triplet if that won, if the gap was narrow or, in r²SCAN+rVV10, if one atom had filled and empty levels close together. A molecule with a small gap was tried at other total moments. Other methods began from r²SCAN+rVV10's moments, and on a slab kept an open shell's total. The lowest state is given, and that search can miss a lower one. The values in HSE06-D3(BJ), rev-vdW-DF2 and RPBE are such single points on r²SCAN+rVV10's structures, and not those methods' own minima or saddles. RPBE has no dispersion term, so can put a state that dispersion binds, as it does a large adsorbed molecule, far too high. The values on a finer k-mesh are single points on the same structures. Short launches in RPBE start each run, seed its spins, and print the charges of r²SCAN+rVV10's orbitals, which they then hold still. Their energies and forces, of which VASP can warn, aren't used. HSE06's exact exchange is on VASP's coarser grid (PRECFOCK = Fast), which by an estimate puts about 1% of such cases off by 0.02 to 0.05 eV, or over 10% of a small value.", "search": "Paths were searched with the potential PET-MAD (PET-MAD-S 1.6, learned from r²SCAN without spin), with D3(BJ) added. From 2 choices of reacting atoms it relaxed 110 poses with the bonds half made, tried to climb from 16 of them to saddles, and drove the bonds from 10 other starts, and found 26 paths, repeats included. 4 of the lowest paths were then tried in DFT. The record gives one that runs downhill from the gas if there is one, and otherwise the lowest, preferring those without side reactions. Each saddle has a negative curvature in DFT, and was followed down on both sides. A lower path, or another reaction altogether, may exist. Any barrier between the gas and the path's start wasn't searched for in DFT. Beside those counts, a second search from 33 new starts, with another learned potential, offered DFT one further path. The path that is given came from it. The lowest product was also sought by a second search, from new starts.", "clusters": "A value “on a cluster” is the slab's in HSE06-D3(BJ), plus the named method's less HSE06-D3(BJ)'s on H18Ge4O2Si5, which is cut from each structure around the reacting atoms, with H on its 12 cut bonds. A gas is its own cluster. Those runs are PySCF's, all-electron and scalar-relativistic (X2C), with density fitting and no counterpoise correction. The functionals are in x2c-TZVPPall with added diffuse functions, and the VV10 and rVV10 terms are evaluated on densities that were converged without them. Whatever the cluster leaves out, such as most of a molecule's binding by dispersion, stays the hybrid's. As a test of the cut, the change from r²SCAN+rVV10 to HSE06-D3(BJ) in the barrier differs by 0.01 eV between cluster and slab, or 1% of that value. In six steps of deposition, ωB97M-V's values on a cluster lay a mean 0.07 eV (6%) from its values on the whole slab in our DFT code, mostly binding more, and 0.19 eV (25%) for one adsorption.", "zero_point_terms": "They are harmonic, from the vibrations of 14 atoms at and around the reacting bonds, with all the others held. DFT's are from central differences of 0.03 Å, which soften the turning of an X–H, so that a free H₂'s or HF's reads up to about 200i cm⁻¹. "}, "known_errors": ["Where 17 saddles from the same search were set against experiments, mostly for small molecules on silicon and metals, r²SCAN+rVV10's energy from the gas was off by 0.38 eV on average (70% of their mean size), and too low in 16. Against seven measured activation energies of eliminations from silanes, halodisilanes and germanes in the gas, r²SCAN+rVV10 with zero-point terms was off by 0.18 eV on average (8%), and missed our mark on the changes between like reactions (0.28 eV off, or about 100% of their mean size). On those molecules ωB97M-V (7%) and CCSD(T) (5%) met our marks. The highest step of one atom's removal didn't predict the measured activation energies of eight whole etches of Si and SiO₂, and missed our mark. Three of those, all by halogens or their atoms, had a stage for which no path to a stable product was found, and the other five were off by 0.8 eV on average (about 80%). These checks, and any counts of repeated searches, are from calculations in our DFT code, another code. The quickest 26 of 28 steps that were searched afresh in both codes had the same sort of outcome, though in one a search found only a part of the path. Their r²SCAN+rVV10 barriers and other energies differed by a mean 0.018 eV (under 2%), and by at most 0.05 eV but for two reaction energies (0.13 and 0.28 eV), whose searches probably found different products. The other 2 weren't compared.", "In a random 44 steps with a whole barrier, a harder search from another seed moved that by a mean 0.04 eV (3%), and lowered no highest saddle by over 0.05 eV, but in two it found only a barrier 0.3 or 0.5 eV (5 or 48%) higher. Of eight with a partial or stray path, it lowered one by 1.05 eV (75% of those barriers' mean). Of 11 with no barrier, it gave a saddle in one. ", "Energies are electronic ones, extrapolated to no smearing, with no zero-point, thermal or entropy terms and no spin–orbit coupling. They hold for this slab and coverage, and the slab's size wasn't varied for this case."], "doubts": ["The alloy is one random arrangement, with each layer half Ge and every dimer Si–Ge, whereas Ge gathers at a real face."], "reacting_bonds": {"mechanism_searched": "The reacting Ge atom gains OH, and the Ge atom from which it parts gains H.", "site_and_mechanism": "directly", "bonds_to_form": ["Ge52–O82", "Ge45–H83"], "bonds_to_break": ["O82–H83", "Ge52–Ge45"]}, "outcome": "One saddle was found on the path.", "values": [{"quantity": "barrier", "definition": "The energy of the saddle less that of the path's start.", "eV": {"r²SCAN+rVV10": 1.61, "HSE06-D3(BJ)": 1.76, "rev-vdW-DF2": 1.55, "RPBE": 1.61, "ωB97M-V on a cluster": 1.8, "r²SCAN+rVV10 on a finer k-mesh": 1.62}, "agreement": "The slab's 3 methods with dispersion span 0.21 eV, or 13% of r²SCAN+rVV10's value.", "zero_point_term_to_add_eV": {"r²SCAN+rVV10": -0.11}}, {"quantity": "saddle's energy from the gas", "definition": "The energy of the saddle less that of the reactants apart. It's negative where the saddle lies below the gas's level.", "eV": {"r²SCAN+rVV10": 1.12, "HSE06-D3(BJ)": 1.31, "rev-vdW-DF2": 1.11, "RPBE": 1.58, "ωB97M-V on a cluster": 1.33, "r²SCAN+rVV10 on a finer k-mesh": 1.13}, "agreement": "The slab's 3 methods with dispersion agree on the sign, and span 0.20 eV, or 18% of r²SCAN+rVV10's value. RPBE, without dispersion, has the same sign as r²SCAN+rVV10.", "zero_point_term_to_add_eV": {"r²SCAN+rVV10": -0.04}}, {"quantity": "reverse barrier", "definition": "The energy of the saddle less that of the path's end.", "eV": {"r²SCAN+rVV10": 0.78, "HSE06-D3(BJ)": 0.81, "rev-vdW-DF2": 0.74, "RPBE": 0.79, "ωB97M-V on a cluster": 0.95, "r²SCAN+rVV10 on a finer k-mesh": 0.78}, "agreement": "The slab's 3 methods with dispersion span 0.07 eV, or 9% of r²SCAN+rVV10's value.", "zero_point_term_to_add_eV": {"r²SCAN+rVV10": -0.04}}, {"quantity": "adsorption energy", "definition": "The energy of the path's start less that of the reactants apart. It's negative where the gas binds, before it reacts. Only places near the reacting sites were searched.", "eV": {"r²SCAN+rVV10": -0.49, "HSE06-D3(BJ)": -0.45, "rev-vdW-DF2": -0.44, "RPBE": -0.03, "ωB97M-V on a cluster": -0.47, "r²SCAN+rVV10 on a finer k-mesh": -0.49}, "agreement": "The slab's 3 methods with dispersion agree on the sign, and span 0.05 eV, or 10% of r²SCAN+rVV10's value.", "zero_point_term_to_add_eV": {"r²SCAN+rVV10": 0.07}}, {"quantity": "reaction energy", "definition": "The energy of the path's end less that of the reactants apart. It's negative where the step releases energy. The product is the minimum in which this path ends, and may not be the lowest.", "eV": {"r²SCAN+rVV10": 0.34, "HSE06-D3(BJ)": 0.5, "rev-vdW-DF2": 0.37, "RPBE": 0.79, "ωB97M-V on a cluster": 0.38, "r²SCAN+rVV10 on a finer k-mesh": 0.34}, "agreement": "The slab's 3 methods with dispersion agree on the sign, and span 0.16 eV, or 47% of r²SCAN+rVV10's value. RPBE, without dispersion, has the same sign as r²SCAN+rVV10.", "zero_point_term_to_add_eV": {"r²SCAN+rVV10": 0.0}}], "rate_constants": {"about": "log₁₀ of rates in s⁻¹ over one saddle at one site, by harmonic transition-state theory. Each takes its method's energies, and r²SCAN+rVV10's quantum vibrations of the atoms that the zero-point terms cover, with those under 50 cm⁻¹ raised to that. The spread is that of the methods with dispersion. It isn't the whole error, since tunnelling, other paths, anharmonic motion and the other atoms' entropy are left out. None is given where a barrier is too low for the theory, or from a molecule that the method binds by under 3kT. They haven't been checked against measurements, and aren't rates of growth or etching.", "tables": [{"of": "From the gas over the saddle. It's for a free site and an ideal gas at 1 Torr, and holds while adsorbed molecules mostly desorb again. None is given where they would mostly fill the site.", "rates": [{"celsius": 25, "log10_per_second": {"r²SCAN+rVV10": -16.2, "HSE06-D3(BJ)": -19.3, "rev-vdW-DF2": -15.9, "RPBE": -23.9, "ωB97M-V on a cluster": -19.7}, "spread_in_decades": 3.8}, {"celsius": 250, "log10_per_second": {"r²SCAN+rVV10": -8.6, "HSE06-D3(BJ)": -10.4, "rev-vdW-DF2": -8.4, "RPBE": -13.0, "ωB97M-V on a cluster": -10.6}, "spread_in_decades": 2.2}, {"celsius": 600, "log10_per_second": {"r²SCAN+rVV10": -4.4, "HSE06-D3(BJ)": -5.5, "rev-vdW-DF2": -4.3, "RPBE": -7.0, "ωB97M-V on a cluster": -5.6}, "spread_in_decades": 1.3}]}, {"of": "From the path's start over the saddle. The molecule can desorb instead, so this doesn't rank gases by how readily they react.", "rates": [{"celsius": 25, "log10_per_second": {"r²SCAN+rVV10": -14.1, "HSE06-D3(BJ)": -16.6, "rev-vdW-DF2": -13.0, "RPBE": null, "ωB97M-V on a cluster": -17.3}, "spread_in_decades": 4.3}, {"celsius": 250, "log10_per_second": {"r²SCAN+rVV10": -3.5, "HSE06-D3(BJ)": -4.9, "rev-vdW-DF2": -2.8, "RPBE": null, "ωB97M-V on a cluster": -5.3}, "spread_in_decades": 2.5}, {"celsius": 600, "log10_per_second": {"r²SCAN+rVV10": 2.2, "HSE06-D3(BJ)": 1.4, "rev-vdW-DF2": 2.6, "RPBE": null, "ωB97M-V on a cluster": 1.1}, "spread_in_decades": 1.5}]}, {"of": "Backwards from the path's end over the saddle.", "rates": [{"celsius": 25, "log10_per_second": {"r²SCAN+rVV10": -0.3, "HSE06-D3(BJ)": -0.7, "rev-vdW-DF2": 0.5, "RPBE": -0.5, "ωB97M-V on a cluster": -3.2}, "spread_in_decades": 3.7}, {"celsius": 250, "log10_per_second": {"r²SCAN+rVV10": 5.1, "HSE06-D3(BJ)": 4.9, "rev-vdW-DF2": 5.6, "RPBE": 5.0, "ωB97M-V on a cluster": 3.5}, "spread_in_decades": 2.1}, {"celsius": 600, "log10_per_second": {"r²SCAN+rVV10": 8.0, "HSE06-D3(BJ)": 7.9, "rev-vdW-DF2": 8.3, "RPBE": 7.9, "ωB97M-V on a cluster": 7.0}, "spread_in_decades": 1.3}]}]}, "notes": ["A separate search over sites and conformers found no product of this equation alone that lies more than 0.05 eV below this path's."], "states": {"about": "All of these are r²SCAN+rVV10's, unless a key names another method. An atom's number is its place in the cell, and a bonded neighbour is any atom within about 1.3 times the sum of the covalent radii, which at a saddle can be a mere contact. Energies count from the surface before the step, with any arriving gas far away. An imaginary wavenumber is from DFT's curvature along a direction that the optimiser's model gave, so its size is roughly a lower limit. Stiff vibrations are the harmonic ones above 1300 cm⁻¹, of the atoms around the reacting bonds alone. A slab's gap and edges are those of the whole thin slab at its k-points, surface states and underside included, so they aren't the material's own. Those points omit Γ, so they can overstate even the slab's gap, and serve only to compare states. Where a molecule has no bound empty level, its LUMO is a state of its box. The dipole is the whole cell's, and is positive where its positive end is on top. Bader's charges are left out where their basins were doubtful, and on a slab with covalent bonds between like atoms, where their signs can mislead. Hirshfeld's are on another scale, and are usually several times smaller. ", "in_order": [{"state": "the surface before the step", "is": "a minimum", "lengths_Å": {"Ge52–Ge45": 2.46}, "stiff_vibrations_per_cm": [2167, 2169, 3788], "bonded_neighbours_Å": {"Ge45": "Si53 2.39, Si37 2.41, Si40 2.44, Ge52 2.46", "Ge52": "O80 1.80, Ge44 2.45, Ge45 2.46, Si49 2.45"}, "hirshfeld_charges_e": {"Ge45": -0.02, "Ge52": 0.17}, "gap_eV": {"r²SCAN+rVV10": 1.64, "HSE06-D3(BJ)": 2.03}, "band_edges_from_the_vacuum_eV": {"r²SCAN+rVV10": {"highest_filled": -5.19, "lowest_empty": -3.55}, "HSE06-D3(BJ)": {"highest_filled": -5.42, "lowest_empty": -3.39}}, "dipole_e_Å": -0.1}, {"state": "the arriving gas", "is": "a molecule of H₂O", "lengths_Å": {"O82–H83": 0.96}, "stiff_vibrations_per_cm": [1629, 3778, 3882], "bonded_neighbours_Å": {"O82": "H83 0.96, H84 0.96", "H83": "O82 0.96"}, "hirshfeld_charges_e": {"O82": -0.31, "H83": 0.15}, "homo_lumo_gap_eV": {"r²SCAN+rVV10": 7.19, "HSE06-D3(BJ)": 7.95}}, {"state": "the path's start", "is": "a minimum", "energy_eV": -0.49, "lengths_Å": {"Ge52–O82": 3.65, "Ge45–H83": 3.69, "O82–H83": 0.96, "Ge52–Ge45": 2.44}, "stiff_vibrations_per_cm": [1639, 2152, 2154, 3490, 3797, 3824], "bonded_neighbours_Å": {"Ge45": "Si53 2.39, Si37 2.41, Si40 2.43, Ge52 2.44", "Ge52": "O80 1.83, Ge45 2.44, Ge44 2.44, Si49 2.46", "O82": "H83 0.96, H84 0.98", "H83": "O82 0.96"}, "hirshfeld_charges_e": {"Ge45": -0.01, "Ge52": 0.17, "O82": -0.28, "H83": 0.14}, "gap_eV": {"r²SCAN+rVV10": 1.65, "HSE06-D3(BJ)": 2.04}, "dipole_e_Å": 0.12}, {"state": "the saddle", "is": "a saddle", "energy_eV": 1.12, "lengths_Å": {"Ge52–O82": 1.93, "Ge45–H83": 1.82, "O82–H83": 1.2, "Ge52–Ge45": 3.42}, "angles_deg": {"H83–O82–Ge52": 91, "Ge45–Ge52–O82": 61, "O82–H83–Ge45": 167, "Ge52–Ge45–H83": 38}, "imaginary_wavenumber_per_cm": 755, "stiff_vibrations_per_cm": [1327, 2115, 2162, 3714, 3771], "bonded_neighbours_Å": {"Ge45": "H83 1.82, Si53 2.39, Si37 2.40, Si40 2.40", "Ge52": "O80 1.80, O82 1.93, Si49 2.43, Ge44 2.47", "O82": "H84 0.97, H83 1.20, Ge52 1.93", "H83": "O82 1.20, Ge45 1.82"}, "hirshfeld_charges_e": {"Ge45": -0.08, "Ge52": 0.3, "O82": -0.2, "H83": 0.03}, "gap_eV": {"r²SCAN+rVV10": 1.52, "HSE06-D3(BJ)": 1.93}, "dipole_e_Å": 0.15}, {"state": "the path's end", "is": "a minimum", "energy_eV": 0.34, "lengths_Å": {"Ge52–O82": 1.8, "Ge45–H83": 1.53, "O82–H83": 2.34, "Ge52–Ge45": 3.6}, "stiff_vibrations_per_cm": [2084, 2158, 2184, 3769, 3782], "bonded_neighbours_Å": {"Ge45": "H83 1.53, Si53 2.38, Si37 2.39, Si40 2.40", "Ge52": "O82 1.80, O80 1.82, Si49 2.44, Ge44 2.52", "O82": "H84 0.97, Ge52 1.80", "H83": "Ge45 1.53"}, "hirshfeld_charges_e": {"Ge45": 0.04, "Ge52": 0.31, "O82": -0.31, "H83": -0.07}, "gap_eV": {"r²SCAN+rVV10": 1.76, "HSE06-D3(BJ)": 2.16}, "dipole_e_Å": 0.03}]}, "structures": {"about": "Positions in Å of the reacting groups and the atoms that hold them, with the vacuum along +z. The minima and saddles are r²SCAN+rVV10's. The slab is periodic in its plane, so two bonded atoms may be printed a cell apart.", "the path's start": "Si37 8.28 5.55 12.37; Si40 11.11 2.76 12.60; Ge44 6.83 1.41 13.93; Ge45 9.66 4.24 13.86; Si49 6.04 5.11 15.12; Ge52 7.76 3.34 15.10; Si53 10.51 6.06 15.15; O80 8.38 3.01 16.80; O82 11.09 2.69 16.43; H83 11.53 3.39 16.92; H84 10.16 2.75 16.70", "the saddle": "Si37 8.29 5.46 12.44; Si40 11.14 2.80 12.54; Ge44 6.76 1.41 13.98; Ge45 9.66 4.13 13.89; Si49 5.84 5.26 15.19; Ge52 6.94 3.16 15.72; Si53 10.55 6.02 15.07; O80 6.00 2.74 17.19; O82 8.69 3.04 16.52; H83 9.20 3.37 15.49; H84 8.85 3.73 17.18", "the path's end": "Si37 8.26 5.52 12.37; Si40 11.18 2.76 12.50; Ge44 6.79 1.44 14.08; Ge45 9.75 4.24 13.74; Si49 5.85 5.23 15.19; Ge52 7.03 3.20 15.86; Si53 10.52 6.00 15.15; O80 5.84 2.74 17.15; O82 8.56 3.32 16.81; H83 8.88 3.23 14.49; H84 8.30 3.37 17.74"}, "run_times": ["relaxations with the learned potential PET-MAD and D3(BJ) (81 atoms): 30 s on 8 vCPUs (Intel Xeon).", "search for the step's paths with the learned potential PET-MAD and D3(BJ) (84 atoms): 1,920 s on 16 vCPUs (AMD EPYC).", "starts for a second search with the learned potential PET-MAD and D3(BJ) (84 atoms): 222 s on 8 vCPUs (AMD EPYC).", "searches for saddles and their ends with a learned potential, and not DFT (84 atoms): 23 s on one shared H100.", "single points on a second search's paths with the learned potential PET-MAD and D3(BJ) (84 atoms): 47 s on 4 vCPUs (AMD EPYC).", "search for the lowest product with the learned potential PET-MAD and D3(BJ) (84 atoms): 339 s on 16 vCPUs (AMD EPYC).", "first guesses at the step's saddles with the learned potential PET-MAD and D3(BJ) (84 atoms): 229 s on 16 vCPUs (AMD EPYC).", "relaxations with a learned potential, and not DFT (84 atoms): 33 s on one shared H100.", "checks of the proposed structures with the learned potential PET-MAD and D3(BJ) (84 atoms): 15 s on 8 vCPUs (Intel Xeon).", "single points of a molecule or a capped cluster in HSE06-D3(BJ), ωB97M-V, r²SCAN+rVV10, in a triple-zeta basis, in PySCF, 4 runs (26 to 29 atoms): 238 to 529 s each on 16 vCPUs (AMD EPYC, Intel Xeon).", "single points of a molecule or a capped cluster in HSE06-D3(BJ), ωB97M-V, r²SCAN+rVV10, in a triple-zeta basis, in PySCF (3 atoms): 12 s on 8 vCPUs (AMD EPYC)."]}